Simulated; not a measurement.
{"formula": "Cs2CmF6", "space_group": "P-3m1", "property": "magnetic ground state among collinear orders", "method": {"name": "r²SCAN", "program": "dft", "known_error": "On compounds of Ce, Yb and the actinides in our tests, it told rightly whether a magnet has a net moment or is an antiferromagnet in 29 of 41, and gave moments to 30 of 43 that have no magnetic order."}, "notes": ["The moments are spins alone, and a site's is that within a sphere whose radius is about 0.4 of its atom's shortest bond.", "The values with spin–orbit coupling rest on a further run, with no atom moved and the spins started along c. All the others leave it out.", "Nearly all the compounds of Cm from which the hull is built are copies of like elements' compounds, so a missing competing phase is likelier than usual.", "A partly filled 5f shell has several states in r²SCAN, and a calculation can end in one that is up to 0.1 eV per atom above the lowest, with another gap and another ranking of the magnetic orders.", "The moments on curium are the spins alone, without the orbital moment, which opposes the spin and is usually as large or larger. The real moments on curium, and their order, may be quite different, or they may vanish.", "r²SCAN puts the filled 5f levels of curium too high and the empty ones too low, so the real gap may be much wider than r²SCAN's, as it was by 1.5 to 2 eV in our tests of three dioxides.", "With spin–orbit coupling a gap in r²SCAN is usually too narrow, so it needn't be nearer the real one than the gap without."], "caution": "Some of these results are doubtful; see the notes after them.", "structure": {"cell": {"a": 6.647, "c": 4.843}, "sites": [["Cs", "2d", "1/3", "2/3", 0.2927], ["Cm", "1a", 0, 0, 0], ["F", "6i", 0.1612, 0.8388, 0.7744]], "relaxed_in": "r²SCAN", "starting_structure": "a guess, made by putting other elements into another crystal's structure, with its cell estimated from like compounds, by learned potentials and a fit to DFT's volumes"}, "values": {"magnetic_order": "ferromagnetic", "kind_of_order_is_decided_in_this_method": false, "net_moment_μB_per_formula_unit": 6.0, "magnetisation_T": 0.38, "site_moments_μB": {"Cm": 5.5}, "with_spin_orbit": {"sizes_of_spin_moments_μB": {"Cm": 5.26}, "net_spin_moment_μB_per_formula_unit": 5.8}, "without_it_on_the_same_k_points": {"sizes_of_spin_moments_μB": {"Cm": 5.5}, "net_spin_moment_μB_per_formula_unit": 6.0}, "list_of_orders": [{"order": "spins opposed in all of the Cm–Cm pairs at 4.84 Å and 2/3 at 6.65 Å", "energy_meV_per_magnetic_atom": -0.1}, {"order": "spins opposed in none of the Cm–Cm pairs at 4.84 Å and 2/3 at 6.65 Å", "energy_meV_per_magnetic_atom": -0.1}, {"order": "parallel spins", "energy_meV_per_magnetic_atom": 0}, {"order": "spins opposed in all of the Cm–Cm pairs at 4.84 Å and none at 6.65 Å", "energy_meV_per_magnetic_atom": 0.1}]}, "ground_state": {"method": "r²SCAN", "program": "dft", "energy_above_hull_meV_per_atom": 3}, "notes_on_the_results": {"notes": ["By their coarse meshes of k-points, the list's energies can be several meV off.", "The lowest orders that were compared lie within 1 meV per magnetic atom of each other, so in this method the crystal would order only below about 10 K, if at all, unless other pairs of spins couple more strongly.", "The magnetic order is undecided, since the lowest states are too close to rank with confidence. One of them has opposed spins and no net moment, and the values are for another.", "No state is clearly lower than this one, of those found from four collinear starts. The list's distances and energies, per Cm, are from rougher runs with fewer k-points, on the structure relaxed from parallel spins. With the full k-points, and relaxed only where that promised a gain, the best other state lies 0.1 meV per Cm lower. That is so slight that parallel spins are shown by convention."]}}